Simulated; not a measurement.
{"formula": "Lu2Hf2O7", "space_group": "C2/m", "property": "Seebeck coefficient against doping and temperature", "of": {"carriers": "electrons"}, "method": {"name": "Boltzmann equation at a constant relaxation time, on r²SCAN's bands with spin–orbit coupling", "program": "The DFT code and BoltzTraP2 26.3.1", "known_error": "In our only tests with gaps over 1 eV in r²SCAN, on three oxides and TiCoSb, whose gaps reach 2.2 eV, it fell short of all 14 measured coefficients, typically by a third."}, "notes": ["BoltzTraP2 interpolated the bands from 175 k-points that symmetry leaves distinct, and misses further points near the edges by about 1 meV.", "Each mass is that of one parabolic band with as many electrons and the same conductivity or Seebeck coefficient.", "The values without an axis are for grains of all orientations side by side. In so low a symmetry the axes are the conductivity's principal ones, which are found anew at each doping and temperature.", "While one sign of carrier conducts, the coefficient depends on how the relaxation time changes with energy, and not on its length. The second set of values has scattering in proportion to the density of states, which in doped crystals missed measurements by more, nearly always falling short, and sometimes had the wrong sign.", "The highest power factor is sought among the dopings of 10¹⁷ to 10²¹ per cm³ that give the coefficient the carriers' own sign, and leave the Fermi level within 0.5 eV of the gap.", "Doping only moves the Fermi level in the static crystal's bands, which is crude at 10²¹ per cm³. Phonon drag and polarons are left out, and whether the crystal can be so doped or so heated isn't calculated.", "The remaining notes are on the crystal's structure and ground state.", "The gap in r²SCAN is typically 20 to 30% too narrow, by our tests.", "With spin–orbit coupling a gap in r²SCAN is usually too narrow, so it needn't be nearer the real one than the gap without."], "caution": "Some of these results are doubtful; see the notes after them.", "structure": {"cell": {"a": 6.805, "b": 9.298, "c": 5.509, "beta": 100.06}, "sites": [["Lu", "4g", 0, 0.31, 0], ["Hf", "4i", 0.2572, 0, 0.3985], ["O", "2c", 0, 0, 0.5], ["O", "4i", 0.4415, 0, 0.733], ["O", "8j", 0.2315, 0.1759, 0.1989]], "relaxed_in": "r²SCAN", "starting_structure": "a calculated one from the Alexandria database"}, "values": {"net_doping_per_cm3": [1e+18, 1e+19, 1e+20, 1e+21], "seebeck_coefficient_microvolt_per_K": {"300 K": [-396, -206, -64, null], "600 K": [-486, -291, -118, null], "900 K": [-540, -343, -160, null]}, "seebeck_coefficient_with_scattering_by_density_of_states_microvolt_per_K": {"300 K": [-348, -164, -41, null], "600 K": [-438, -244, -83, null], "900 K": [-490, -294, -118, null]}, "seebeck_coefficient_by_axis_microvolt_per_K": {"best conducting": {"300 K": [-397, -207, -65, null], "600 K": [-487, -292, -120, null], "900 K": [-542, -345, -163, null]}, "second": {"300 K": [-397, -206, -64, null], "600 K": [-486, -291, -118, null], "900 K": [-539, -342, -159, null]}, "third": {"300 K": [-396, -206, -64, null], "600 K": [-485, -290, -117, null], "900 K": [-538, -341, -158, null]}}, "conductivity_over_relaxation_time_1e18_per_ohm_m_s": {"300 K": [0.059, 0.59, 5.7, null], "600 K": [0.058, 0.58, 5.6, null], "900 K": [0.056, 0.56, 5.5, null]}, "conductivity_over_relaxation_time_by_axis_1e18_per_ohm_m_s": {"best conducting": {"300 K": [0.063, 0.62, 6.1, null], "600 K": [0.061, 0.61, 6.0, null], "900 K": [0.06, 0.6, 5.9, null]}, "second": {"300 K": [0.058, 0.58, 5.6, null], "600 K": [0.057, 0.56, 5.5, null], "900 K": [0.055, 0.55, 5.3, null]}, "third": {"300 K": [0.057, 0.57, 5.4, null], "600 K": [0.055, 0.55, 5.3, null], "900 K": [0.054, 0.54, 5.2, null]}}, "fermi_level_above_the_conduction_band_bottom_eV": {"300 K": [-0.05, 0.02, 0.16, null], "600 K": [-0.16, -0.04, 0.15, null], "900 K": [-0.29, -0.11, 0.12, null]}, "conductivity_mass_in_electron_masses": {"300 K": [0.48, 0.48, 0.5, null], "600 K": [0.49, 0.49, 0.5, null], "900 K": [0.5, 0.5, 0.51, null]}, "seebeck_mass_in_electron_masses": {"300 K": [0.47, 0.47, 0.47, null], "600 K": [0.47, 0.47, 0.48, null], "900 K": [0.48, 0.48, 0.48, null]}, "highest_power_factor_over_relaxation_time_1e10_W_per_m_K2_s": {"300 K": 2.9, "600 K": 7.9, "900 K": 14}, "doping_at_that_power_factor_per_cm3": {"300 K": 3e+19, "600 K": 8e+19, "900 K": 1e+20}, "seebeck_coefficient_at_that_power_factor_microvolt_per_K": {"300 K": -132, "600 K": -130, "900 K": -134}, "gap_of_these_bands_eV": 4.49}, "ground_state": {"method": "r²SCAN", "program": "dft", "energy_above_hull_meV_per_atom": 129, "magnetic_order": "none"}, "notes_on_the_results": {"notes": ["The bands have a gap of 4.49 eV, against a gap of 4.60 eV without spin–orbit coupling.", "Within 0.3 eV of their bottom, the conduction bands have minima at Γ (one valley).", "A null Seebeck coefficient at one doping is where the Fermi level would lie over 0.5 eV beyond the gap, which wasn't calculated.", "The remaining notes are on the crystal's structure and ground state.", "Another structure of this formula, one built by analogy in space group Fd-3m, lies 42 meV per atom below the crystal."]}, "run_times": {"this_property": ["r²SCAN+SOC single point with band energies, 3 runs (11 atoms, 60 k-points): from 12 s (bands at 78 k-points) to 16 s (bands at 123 k-points) on 16 vCPUs, summing to 42 s.", "BoltzTraP2, band interpolation and Boltzmann transport (11 atoms, 16 bands, 175 irreducible k-points): 13 s on 4 vCPUs (AMD EPYC).", "BoltzTraP2, band interpolation and search for valleys (11 atoms, 16 bands, 175 irreducible k-points): 5 s on 4 vCPUs (AMD EPYC).", "Together these used 12 vCPU-minutes."]}}